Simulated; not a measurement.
{"formula": "Co6Be5Ge", "space_group": "Cmmm", "property": "band gap", "method": {"name": "HSE06, without phonons or spin–orbit coupling", "program": "dft", "known_error": "In our tests HSE06 closed several narrow gaps, of up to 0.3 eV, and an optical one of 0.75 eV. A zero can also be false where the real crystal has a lower symmetry."}, "notes": ["The remaining notes are on the crystal's structure and ground state.", "r²SCAN puts the magnetic metals Cr, Fe and Co too low in energy beside many of their compounds, so one that has been made can seem unstable, most of all where that element is among its competing phases."], "structure": {"cell": {"a": 3.711, "b": 11.123, "c": 5.251}, "sites": [["Co", "4k", 0, 0, 0.2395], ["Co", "8n", 0, 0.3297, 0.2433], ["Be", "2b", 0.5, 0, 0], ["Be", "4i", 0, 0.1653, 0], ["Be", "4j", 0, 0.1708, 0.5], ["Ge", "2c", 0.5, 0, 0.5]], "relaxed_in": "r²SCAN", "starting_structure": "a calculated one from the Alexandria database"}, "values": {"band_gap_eV": 0.0}, "ground_state": {"method": "r²SCAN", "program": "dft", "energy_above_hull_meV_per_atom": 3, "band_gap_eV": 0.0, "magnetic_order": "none"}, "run_times": {"this_property": ["HSE06 single point with band energies (12 atoms, 144 k-points, bands at 13 k-points): 26 s on 16 vCPUs (Intel Xeon)."]}}